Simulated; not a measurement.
{"formula": "Li7N2Br", "space_group": "Cmmm", "property": "refractive index and optical absorption", "method": {"name": "r²SCAN by independent particles, moved to HSE06's gap, without excitons, local fields, phonons or spin–orbit coupling", "program": "dft", "known_error": "In our tests on 54 crystals with direct gaps over 1.2 eV, it missed the refractive index measured below the gap by 3% on average, while Abbe numbers were about a quarter too high, and absorption near the edge was often only half the measured."}, "notes": ["The onsets share the error of HSE06's gap. In our tests on 150 semiconductors to which it gave 1 to 4 eV, HSE06 missed the measured gap by 0.3 eV on average, and was up to about 1 eV too narrow in ionic ones.", "The remaining notes are on the crystal's structure and ground state.", "The gap in r²SCAN is typically 20 to 30% too narrow, by our tests."], "structure": {"cell": {"a": 6.413, "b": 10.597, "c": 3.849}, "sites": [["Li", "2a", 0, 0, 0], ["Li", "4j", 0, 0.1876, 0.5], ["Li", "8p", 0.1911, 0.3423, 0], ["N", "4i", 0, 0.1863, 0], ["Br", "2c", 0.5, 0, 0.5]], "relaxed_in": "r²SCAN", "starting_structure": "a calculated one from the Alexandria database"}, "values": {"refractive_index_at_long_wavelengths": 2.02, "electronic_permittivity": 4.1, "refractive_index_at_589_nm": 2.15, "refractive_index_at_589_nm_by_polarisation": {"along a": 2.14, "along b": 2.17, "along c": 2.14}, "birefringence_at_long_wavelengths": 0.033, "birefringence_at_589_nm": 0.029, "abbe_number": 10, "onset_of_direct_absorption_at_1_per_μm_eV": 3.11, "onset_above_band_gap_eV": 0.45, "onset_of_direct_absorption_at_10_per_μm_eV": 3.6, "direct_absorption_at_589_nm_per_μm": 0, "efficiency_of_an_ideal_solar_cell_0.5_μm_thick_by_direct_absorption_percent": 3.0}, "ground_state": {"method": "r²SCAN", "program": "dft", "energy_above_hull_meV_per_atom": 4, "magnetic_order": "none"}, "notes_on_the_results": {"notes": ["Every transition is moved up by 0.55 eV, which makes the least direct gap 2.97 eV, as in HSE06. The band gap in HSE06 is 2.66 eV, and without phonons nothing is absorbed between the two.", "The transition across r²SCAN's least direct gap, at Γ, is forbidden or nearly so: its Kane energy 2|p|²/m is under 0.01 eV. The first transition at that point whose mean Kane energy is 1 eV or more lies 0.12 eV higher.", "Some polarisation reaches 1 per μm at 3.08 eV, and at 3.50 eV all of them do, a spread of 0.42 eV. By axis, it is first reached at 3.12 eV along a, 3.08 eV along b and 3.50 eV along c.", "Up to 10 eV, the mean ε₂, smoothed by 0.1 eV, has peaks of 6.2 at 4.5 eV, 5.5 at 5.6 eV, 2.8 at 7.2 eV and 3.6 at 8.4 eV.", "Sunlight (AM1.5G) offers 4.4 mA/cm² above the band gap of 2.66 eV, of which a film 500 nm thick on a mirror, with no reflection at its front, absorbs 1.4 by direct transitions. With only the radiative loss of a perfect absorber with that gap, a film's efficiency would be 3.0%. With so indirect a gap a real film also absorbs with a phonon's help, as silicon does, and could be far more efficient."]}, "run_times": {"this_property": ["HSE06 single point with band energies (10 atoms, 90 k-points, bands at 4 k-points): 9 s on 16 vCPUs (AMD EPYC).", "r²SCAN single point with independent-particle optics (10 atoms, 120 k-points, 60-point k-mesh for the optics, 49 bands, k·p interpolation between the k-points): 26 s on 4 vCPUs (AMD EPYC).", "r²SCAN single point with independent-particle optics (10 atoms, 120 k-points, 1 k-point for the optics, 15 empty bands): 7 s on 4 vCPUs (AMD EPYC).", "Together these used 4.6 vCPU-minutes."]}}